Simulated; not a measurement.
{"formula": "NaW2O5(AsO4)", "space_group": "P2_12_12_1", "property": "Bader charges", "method": {"name": "r²SCAN, with Bader's analysis of the density", "program": "our DFT code", "known_error": "In our tests on over 100 crystals, our DFT code's and VASP's mean charges of an element differed by 0.01 e in the median, and by about 0.3 e at most, in perchlorates, where our DFT code's match a calculation with all the electrons."}, "notes": ["Sites are numbered by element in the order of the structure's list, and are given only where an element's atoms differ by 0.05 e or more.", "A Bader charge is not an oxidation state: in a salt it's usually smaller, and in an alloy it also counts how the atoms share the space.", "Our own script averages the atoms' charges, and gives any maximum of the density on a bond between two like atoms of a non-metal or metalloid to those atoms.", "The values leave out spin–orbit coupling.", "The remaining notes are on the crystal's structure and ground state.", "The gap in r²SCAN is typically 20 to 30% too narrow, by our tests."], "values": {"mean_charges_e": {"Na": 0.91, "W": 3.15, "As": 2.88, "O": -1.12}, "charges_of_unlike_sites_e": {"O1": -1.24, "O2": -0.92, "O3": -1.19, "O4": -1.21, "O5": -1.12, "O6": -1.12, "O7": -1.15, "O8": -0.91, "O9": -1.25}, "mean_basin_volumes_Å3": {"Na": 9.5, "W": 8.9, "As": 7.5, "O": 15.5}}, "structure": {"cell": {"a": 4.91, "b": 8.693, "c": 16.613}, "sites": [["Na", "4a", 0.18, 0.0179, 0.3908], ["W", "4a", 0.1116, 0.1091, 0.6547], ["W", "4a", 0.1389, 0.6178, 0.4567], ["As", "4a", 0.1308, 0.2292, 0.2293], ["O", "4a", 0.0131, 0.2709, 0.1381], ["O", "4a", 0.048, 0.7514, 0.8991], ["O", "4a", 0.1048, 0.649, 0.7457], ["O", "4a", 0.1048, 0.7521, 0.1965], ["O", "4a", 0.1295, 0.4466, 0.8708], ["O", "4a", 0.1356, 0.9726, 0.0822], ["O", "4a", 0.1542, 0.2028, 0.9781], ["O", "4a", 0.2195, 0.4987, 0.0285], ["O", "4a", 0.2206, 0.0453, 0.2437]], "relaxed_in": "r²SCAN", "starting_structure": "a calculated one from the Materials Project"}, "ground_state": {"method": "r²SCAN", "program": "our DFT code", "energy_above_hull_meV_per_atom": 0, "magnetic_order": "none"}, "run_times": {"this_property": ["Our DFT code, r²SCAN single point with Bader charges (52 atoms, 64 k-points): 59 s on 16 vCPUs (AMD EPYC)."]}}